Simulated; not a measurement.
{"formula": "Li6HgI8", "space_group": "Fm-3m", "property": "spin–orbit splittings at the band edges", "method": {"name": "r²SCAN with spin–orbit coupling", "program": "dft", "known_error": "In our tests on 11 semiconductors with no atom heavier than tellurium, r²SCAN's split-off energies were typically 5% under the measured ones (in Carrier and Wei, arXiv:cond-mat/0403409), while its gaps are usually too narrow, and its spin splittings have had only one test against measurement (Sakano et al., arXiv:1205.3005)."}, "notes": ["The bands, and so the gap, were made self-consistent with spin–orbit coupling, with no atom moved.", "The crystal has an inversion, which with time reversal keeps every level twofold, so no band's spins are split.", "The remaining notes are on the crystal's structure and ground state.", "The gap of a halide in r²SCAN+rVV10 is typically 25 to 35% too narrow, by our tests.", "With spin–orbit coupling a gap in r²SCAN+rVV10 is usually too narrow, so it needn't be nearer the real one than the gap without."], "values": {"r²SCAN_gap_without_the_coupling_eV": 1.34, "r²SCAN_gap_with_the_coupling_eV": 1.24, "valence_top_at": "Γ", "conduction_bottom_at": "Γ", "valence_spin_splitting_meV": 0, "valence_spin_splitting_coefficient_α_eV_Å": 0, "conduction_spin_splitting_meV": 0, "conduction_spin_splitting_coefficient_α_eV_Å": 0}, "structure": {"cell": {"a": 11.969}, "sites": [["Li", "24d", 0, 0.25, 0.25], ["Hg", "4a", 0, 0, 0], ["I", "8c", 0.25, 0.25, 0.25], ["I", "24e", 0.252, 0, 0]], "relaxed_in": "r²SCAN+rVV10", "starting_structure": "a calculated one from the Open Quantum Materials Database"}, "ground_state": {"method": "r²SCAN+rVV10", "program": "dft", "energy_above_hull_meV_per_atom": 13, "magnetic_order": "none"}, "notes_on_the_results": {"notes": ["Without the coupling, neither edge is a threefold level that lies clear of the other bands, so no split-off energy is given."]}, "run_times": {"this_property": ["r²SCAN single point, 2 runs (15 atoms): 11 s (3×3×3 k-mesh) and 12 s (5×5×5 k-mesh) on 4 vCPUs (Intel Xeon).", "r²SCAN single point with band energies, 2 runs (15 atoms, 3×3×3 k-mesh): 14 s (bands at 2 k-points) and 24 s (bands at 22 k-points) on 4 vCPUs (Intel Xeon).", "r²SCAN+SOC single point with band energies (15 atoms, 3×3×3 k-mesh, with a search for the band edges over many further k-points): 11 s on 16 vCPUs (Intel Xeon).", "Together these used 7.0 vCPU-minutes."]}}